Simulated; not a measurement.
{"formula": "La2MgNi3Ge4", "space_group": "P-4m2", "property": "electric field gradients and quadrupole couplings", "method": {"name": "r²SCAN", "program": "our DFT code", "known_error": "In our tests on 74 crystals, 83 quadrupole couplings of various elements lay typically 10% from the measured ones, and within 25% four times in five, though small ones can be far off."}, "notes": ["The gradients are for atoms at rest. Vzz is the tensor's principal value of largest size. A coupling is the size of eQVzz/h, for the isotope's tabulated quadrupole moment Q (Stone, IAEA, INDC(NDS)-0833, 2021). A site's number counts its element's sites in the structure's order."], "caution": "Some of these results are doubtful; see the notes after them.", "values": {"sites": {"La": {"Vzz_1e21_V_per_m2": 5.99, "asymmetry": 0.15, "Vzz_axis": "along c (towards a neighbouring Ni)", "isotope": "139La", "quadrupole_coupling_size_MHz": 29.8, "highest_NQR_line_MHz": 6.38}, "Mg": {"Vzz_1e21_V_per_m2": -0.49, "asymmetry": 0.0, "isotope": "25Mg", "quadrupole_coupling_size_MHz": 2.35, "highest_NQR_line_MHz": 0.706}, "Ni1": {"Vzz_1e21_V_per_m2": null}, "Ni2": {"Vzz_1e21_V_per_m2": -2.14, "asymmetry": 0.13, "isotope": "61Ni", "quadrupole_coupling_size_MHz": 8.39, "highest_NQR_line_MHz": 4.21}, "Ge1": {"Vzz_1e21_V_per_m2": -9.99, "asymmetry": 0.0, "isotope": "73Ge", "quadrupole_coupling_size_MHz": 47.3, "highest_NQR_line_MHz": 7.89}, "Ge2": {"Vzz_1e21_V_per_m2": -10.1, "asymmetry": 0.0, "isotope": "73Ge", "quadrupole_coupling_size_MHz": 47.9, "highest_NQR_line_MHz": 7.99}, "Ge3": {"Vzz_1e21_V_per_m2": -3.58, "asymmetry": 0.1, "isotope": "73Ge", "quadrupole_coupling_size_MHz": 16.9, "highest_NQR_line_MHz": 2.82}}}, "structure": {"cell": {"a": 4.219, "c": 10.216}, "sites": [["La", "2g", 0, 0.5, 0.2631], ["Mg", "1a", 0, 0, 0], ["Ni", "1b", 0.5, 0.5, 0], ["Ni", "2g", 0, 0.5, 0.6139], ["Ge", "1c", 0.5, 0.5, 0.5], ["Ge", "1d", 0, 0, 0.5], ["Ge", "2g", 0, 0.5, 0.8509]], "relaxed_in": "r²SCAN", "starting_structure": "a calculated one from the Alexandria database"}, "ground_state": {"method": "r²SCAN", "program": "our DFT code", "energy_above_hull_meV_per_atom": 33, "magnetic_order": "none"}, "notes_on_the_results": {"notes": ["In 10²¹ V/m², Vzz comes out as +0.18 (asymmetry 0.00) at Ni1. That isn't given as a value, since it changes much with the k-points.", "The gradient at Ni2 is less sure than the known error says. In our repeats of gradients over 0.3 × 10²¹ V/m² that passed our other checks, our DFT code's and VASP's sizes differed by over a quarter at 17 of 48 sites of Ni and 12 of 44 of Ir, against 4% of all others.", "At Mg, Ni2, Ge1, Ge2 and Ge3, a coarser mesh of k-points may change the gradient by up to a quarter, or by 0.04 × 10²¹ V/m² where it is small."]}, "run_times": {"this_property": ["Our DFT code, r²SCAN single point with electric field gradients (10 atoms, 2,250 k-points): 36 s on 16 vCPUs (AMD EPYC).", "Our DFT code, r²SCAN single point with electric field gradients (10 atoms, 1,024 k-points): 74 s on 4 vCPUs (AMD EPYC).", "Together these used 15 vCPU-minutes."]}}